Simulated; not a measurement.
{"step": "Co(Me-amd)2* → Co(Me-amd)* + Me-amd*", "covered_by": "N(CH3)2*, 4 in the cell, or 2.6 a nm²", "abbreviations": {"Me-amd": "N,N'-dimethylacetamidinate, C4H9N2"}, "face": "CoSi(100)", "about": "Part of a network of reactions for the thermal atomic layer deposition of CoSi on itself. The slab was cut from the crystal at rev-vdW-DF2's lattice (a = 4.419 Å), and is 7.5 Å thick, with its lowest 50% of atoms held and Co and Si outermost. In rev-vdW-DF2 it had the lowest surface energy, by only 1 to 3%, of 29 endings of 6 low-index faces that aren't polar, each in its smallest cell, at chemical potentials midway between those of the film's equilibria with its two neighbouring solids. In rev-vdW-DF2's tests of this slab with Cl, CO and an adatom, a finer k-mesh than the energies' moved an energy of adsorption by up to 0.008 eV (0.5%), a wider cell (where the site was the same) by 0.005 eV (0.3%), and more held layers by 0.01 eV (0.7%), where the percentages are of those energies' mean size. The clean slab has no moment in rev-vdW-DF2, but r²SCAN+rVV10 has a magnetic state that is 20 meV an atom lower, which isn't used.", "method": "Plane-wave PAW DFT in our DFT code. rev-vdW-DF2 made the structures and vibrations, from starts that learned potentials proposed, and r²SCAN+rVV10, optB88-vdW and RPBE are single points on those structures. optB88-vdW is close kin to rev-vdW-DF2, so their agreement shows little. RPBE has no dispersion, so it binds large fragments too weakly, to the slab and to each other. A star marks what is adsorbed. Energies are electronic, with no zero-point energy unless they say so. PET-MAD ran with D3 dispersion. The slab is Co64Si64, with its lowest 64 atoms held, in a cell of 1.56 nm² by 27.5 Å, with a dipole correction. Its k-mesh is 2×2 shifted for structures and 2×2 shifted for energies, which are extrapolated from a Gaussian smearing of 0.2 eV. Each energy had a search for lower electronic states. rev-vdW-DF2's also tested for a magnet, and the other methods have spin only where it found one. In a bond or a structure the slab's atoms are marked (s) and the layer's (l), and z is from the slab's highest atom under the layer alone. Atoms count as bonded within 1.22 times the sum of their covalent radii plus 0.1 Å, and hollows of different stacking aren't told apart. Wavenumbers are with the slab held still, so by the reduced mass the stretch of a bond to one of its atoms is too low, by up to about half where that atom is much the lighter. The layer is held still too, so the stretch of a heavy atom's bond to one of its light atoms can be several times too low. The layer's copies are spectators, and whatever the equation names is added to them. Every structure has that same count, which stay whole on the slab but are arranged anew, and its energy is taken against the layer alone, as its own search arranged it, which needn't be the lowest way. What is added can squeeze the spectators into the rest of a small cell, which can cost more than on a wide face at this coverage. Only a metal atom that is added, bare or in a complex, may bond to spectators, and not if one of its ligands is their like. Any other bond to one counts as another species, and so as another step. Whether such a layer would form, or last at a process's temperature, isn't tested here. Each reactant and product is at its lowest found, in a cell of its own with the whole layer. But Co(Me-amd)2* was sought by landing the free molecule, so a lower form may lie behind a barrier. A path may pass through such a form, and the values still count from the given one.", "the_layer_alone_in_rev-vdW-DF2": {"copies_by_their_bonds": {"N to 1 Co and 1 Si": 4}}, "search": "The learned potential PET-MAD began 64 scans, tried tops in 224 further arrangements of the spectators, and refined the lowest. A further search put DFT's top on the clean face among the spectators. Another search began from a low pose of Co(Me-amd)2* that DFT had relaxed. DFT tried only the lowest few paths, and a lower one may exist. Moves between sites, of the spectators too, are taken to be faster than the step.", "known_errors": ["Against 15 barriers of small molecules on Ru, Rh, Ir and NiAl, derived from measurements (three are those of functionals that match molecular beams, one of them RPBE), the mean absolute error was 0.41 eV (46% of the mean size) in rev-vdW-DF2, 0.50 (55%) in r²SCAN+rVV10, 0.35 (39%) in optB88-vdW and 0.16 (18%) in RPBE. On average rev-vdW-DF2 put the 7 from the gas 0.56 eV (77%) too low, the 5 splittings on the surface 0.29 eV (31%) too low and the 3 recombinations 0.28 eV (22%) too high. In rev-vdW-DF2, 29 differences between them of over 0.2 eV (0.87 on average) were 58% off, and 86% had the right sign. So rev-vdW-DF2 missed our pass mark (0.2 eV and 25%, with differences under 50% off and 85% right in sign). RPBE met it. Trends between faces are barely tested. No measured case had a halogen, a precursor or a large ligand, or was on Mo or a silicide.", "In all 26 whole reactions that were checked against tabulated enthalpies (of metal halides, carbonyls and RuO₄), all four methods put the way from the gaseous precursor to the film too far uphill, by a mean 1.6 to 1.9 eV a molecule (47% to 57% of the mean size). Their spread doesn't show this error, and how it's shared among the steps is unknown.", "That check is of clean faces. Among spectators only two values were checked, water's binding among O on Ru and CO's barrier to burning among O on Rh (with 0.44 of a layer, against the measured 0.5), and the mean absolute error was 0.18 eV (20% of the mean size) in rev-vdW-DF2, 0.33 (37%) in r²SCAN+rVV10, 0.18 (21%) in optB88-vdW and 0.27 (30%) in RPBE. These are too few for a pass.", "A lower arrangement may exist. A fragment that is no step's reactant has seldom had such a start.", "Of 161 random states and tops on covered faces, a search twice as long from another seed found one lower by over 0.1 eV for 29 (18%), by 1.12 eV at most, and only a higher one for 25. It found one for 1 of the 2 that had none.", "In 14 random cases with no spin in the narrower cells, VASP's r²SCAN+rVV10 gave the saddles' heights over their two ends within 0.008 eV of this program's on average (1.0% of their mean size), and 0.04 eV at worst."], "outcome": "The top is a saddle that was converged on DFT's forces, with a negative curvature along its mode. DFT relaxations from its two sides gave the structures before and after it. Those could stop at 0.05 eV/Å, so either may be a shelf and no true minimum. It's the highest point of a path of several stages, not all of which DFT followed. The reactants are still whole on both sides of this saddle, so it only changes how they're bound. A further search went on from there towards the products, and its top lies 0.51 eV lower in rev-vdW-DF2.", "top_above_the_free_molecule_eV": {"clean": {"rev-vdW-DF2": -3.29, "r²SCAN+rVV10": -3.35, "optB88-vdW": -3.32, "RPBE": -0.67}}, "entrance": "PET-MAD pressed the molecule through the layer onto the slab and lifted it off in several ways, and DFT relaxed only the highest point of the lowest one or two, with the height of its centre held and springs that keep its bonds from stretching far, which can raise it. A point whose layer then moved by over 0.8 Å is passed over, so the easiest way in may be lower. It lay 3.6 Å from the slab, and at -0.41 eV against the free molecule in rev-vdW-DF2. So no clear barrier over the gas was seen, but the potential may hide one further in. The layer moved by up to 0.3 Å in that relaxation, so a point further in may lie higher.", "rates": {"about": "By transition-state theory, at kT/h over the highest in free energy of the top and the two sides, with no tunnelling, diffusion or count of equivalent paths. Where two fragments meet, a constant is per site, and is to be multiplied by both coverages. The adsorbate's atoms vibrate harmonically on a rigid slab, with imaginary modes and those under 50 cm⁻¹ raised to that, which understates the entropy of what is loosely bound. They leave out the layer's own vibrations and the entropy of its arrangements. The products apart have no energy here, so no rise to them is counted.", "°C": [200, 300, 400], "from_the_gas": {"about": "Of an ideal gas that is trapped at every collision, and then either leaves or takes this step, on 15 sites a nm². It assumes a free way to where the path begins, which may be a ready hole in the layer, so the real chance may be orders of magnitude lower.", "collisions_per_site_and_s_at_10_Pa": [5300.0, 4800.0, 4500.0], "log10_chance_per_collision_if_the_way_in_is_free": {"rev-vdW-DF2": [0.0, 0.0, 0.0], "r²SCAN+rVV10": [0.0, 0.0, 0.0], "optB88-vdW": [0.0, 0.0, 0.0], "RPBE": [-22.9, -20.8, -19.3], "range": [22.9, 20.8, 19.3], "range_without_RPBE": [0.0, 0.0, 0.0]}}}, "in_rev-vdW-DF2": {"apart": {"Co(Me-amd)2*": "Co to 2 Co and 2 Si; N to 1 Co (×2); N to 1 Si"}, "along_the_path": {"before": {"eV_against_the_top_on_the_structures_mesh": -0.11, "parting_Co1–N27_Å": 2.0, "bonded": "Co to 1 Co and 1 Si; N to 1 Co (×2); N to 1 Si"}, "top": {"eV_against_the_top_on_the_structures_mesh": 0.0, "parting_Co1–N27_Å": 1.98, "bonded": "Co to 1 Co and 1 Si; N to 1 Co (×2); N to 1 Si"}, "after": {"eV_against_the_top_on_the_structures_mesh": -0.91, "parting_Co1–N27_Å": 2.01, "bonded": "Co to 2 Co and 2 Si; N to 1 Co (×2); N to 1 Si"}}, "at_the_top": {"bonds_to_the_slab_Å": {"Co1–Si(s)": [2.44], "Co1–Co(s)": [2.59], "N6–Co(s)": [1.96], "N21–Si(s)": [1.89], "N27–Co(s)": [1.92]}, "own_bonds_Å": {"Co1–N6": 2.01, "C2–N6": 1.47, "N6–C7": 1.41, "C7–C8": 1.49, "Co1–N12": 1.91, "C7–N12": 1.29, "N12–C13": 1.44, "C17–N21": 1.46, "Co1–C22": 2.03, "N21–C22": 1.37, "C22–C23": 1.51, "Co1–N27": 1.98, "C22–N27": 1.39, "N27–C28": 1.46}, "bader_charge_e": -0.58, "bader_charges_e": {"Co1": 0.64, "C2": 0.3, "N6": -1.02, "C7": 0.96, "C8": 0.01, "N12": -1.15, "C13": 0.35, "C17": 0.32, "N21": -1.32, "C22": 0.74, "C23": 0.03, "N27": -1.03, "C28": 0.31}, "work_function_eV": {"the_layer_alone": 3.68, "with_it": 2.74}, "wavenumbers_cm-1": "100i 60 73 82 96 104 109 121 130 150 165 171 184 191 199 212 222 249 265 274 303 311 315 336 353 386 389 423 433 496 518 522 561 598 628 771 800 937 945 983 994 1016 1025 1069 1079 1082 1088 1109 1112 1126 1130 1145 1148 1268 1309 1333 1336 1356 1380 1381 1393 1398 1409 1410 1420 1422 1425 1427 1430 1433 1443 1449 1454 1459 1623 2860 2892 2894 2904 2921 2932 2932 2960 2963 2975 2981 2982 3001 3013 3025 3069 3069 3070", "to_the_nearest_spectators_Å": ["H15–H(l) 1.92", "H9–H(l) 2.07", "H11–H(l) 2.23"]}}, "notes": ["Each method takes the free molecule at its own lowest spin, with 1 unpaired electron in rev-vdW-DF2, but 3 in r²SCAN+rVV10. On the surface they all began from rev-vdW-DF2's spin, so one that favours another may bind it too weakly, by up to several tenths of an eV.", "On the clean face, the reactants are still whole on both sides of the saddle, so it only changes how they're bound. "], "doubts": ["Some of these results are doubtful; see the notes after them."], "notes_on_the_results": {"doubts": ["Co(Me-amd)2* on the clean face has a moment, but r²SCAN+rVV10 would make the whole slab a magnet. So that method ran without spin, and its energy includes rev-vdW-DF2's change with spin, of -0.06 eV.", "The clean face's top has a moment, but r²SCAN+rVV10 would make the whole slab a magnet. So that method ran without spin, and its energy includes rev-vdW-DF2's change with spin, of -0.05 eV."]}, "run_times": ["a search for a fragment's layers with the learned potential PET-MAD (218 atoms): 4,322 s on 16 vCPUs (AMD EPYC).", "anneals by molecular dynamics, and relaxations with a learned potential, and not DFT (164 atoms): 59 s on one shared H100.", "relaxations with a learned potential, and not DFT (164 atoms): 1 s on one shared H100.", "rev-vdW-DF2 relaxation of a slab in our DFT code, 4 runs (164 atoms): 173 to 251 s each on 16 vCPUs (Intel Xeon).", "rev-vdW-DF2 single point on a slab in our DFT code, with a search for lower electronic states, 4 runs (164 to 195 atoms): 137 to 2,719 s each on 16 vCPUs (AMD EPYC, Intel Xeon).", "a search for a fragment's poses with the learned potential PET-MAD (159 atoms): 3,220 s on 16 vCPUs (AMD EPYC).", "a search for a step's saddles with the learned potential PET-MAD, 5 runs (159 to 195 atoms): 3,237 to 12,158 s each on 16 vCPUs (AMD EPYC, Intel Xeon).", "a search for a fragment's poses among spectators with the learned potential PET-MAD (195 atoms): 4,055 s on 16 vCPUs (Intel Xeon).", "rev-vdW-DF2 search for a saddle and its ends in our DFT code, with the learned potential PET-MAD choosing the steps, 3 runs (195 atoms): 1,070 to 5,832 s each on 16 vCPUs (AMD EPYC, Intel Xeon).", "r²SCAN+rVV10 single point on a slab in our DFT code, with a search for lower electronic states, 2 runs (164 to 195 atoms): 247 to 955 s each on 16 vCPUs (AMD EPYC, Intel Xeon).", "optB88-vdW single point on a slab in our DFT code, with a search for lower electronic states, 2 runs (164 to 195 atoms): 123 to 182 s each on 16 vCPUs (Intel Xeon).", "RPBE single point on a slab in our DFT code, with a search for lower electronic states, 2 runs (164 to 195 atoms): 53 to 61 s each on 16 vCPUs (AMD EPYC).", "rev-vdW-DF2 force constants of an adsorbate by finite differences in our DFT code, 6 runs (195 atoms): 969 to 2,356 s each on 16 vCPUs (AMD EPYC, Intel Xeon)."]}